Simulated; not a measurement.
{"material": "amorphous Nb₂Zr₂O₉ on GaN", "family": "amorphous insulators on GaN and silicon carbide", "design": {"channel": "GaN", "host": "Zr", "guest": "Nb", "share": 0.5, "nitrogen": 0}, "what": "one cell of amorphous Nb₂Zr₂O₉", "formula": "Nb16Zr16O72", "method": "Quenched from the melt with the learned potential PET-MAD, which also gave the vibrations, and relaxed with its cell in r²SCAN (our DFT code). The gap with vibrations is from one snapshot, so its difference from the gap at rest is noisy. A gap is at Γ. It passes over one filled level for every 20 anions, and up to as many empty ones that are spread over fewer than ten atoms. The number of empty levels that are passed over is 0 in r²SCAN, 0 in HSE06, and in dielectric-dependent PBE0 0 at rest and 1 in the snapshot. So those four gaps may not all end on the same level. With no empty level passed over in each, and the same filled ones, the gaps would be 3.46, 4.48, 5.01 and 4.71 eV. Our DFT code is version 0.2.0, and VASP is version 6.6.1, in our patched build r10. PET-MAD gives forces in two ways, as the gradient of its energy and by a quicker direct prediction, which needn't agree with it. This cell was quenched with the gradient, and the glasses in the method's own check against measurements with the direct forces. The optical permittivity is from r²SCAN in VASP.", "check_against_measurements": {"summary": "Barriers for holes were compared with 18 photoemission values from three groups, mostly of simple oxides on GaN. A change of insulator within one group's values was 0.63 eV off, against 1.03 eV for predicting no change, but among the metal oxides alone it was hardly better than predicting no change. Barriers for electrons failed the same check (1.6 eV off, no better than no change), and oxynitrides, the interface's own dipole and the other properties are unchecked.", "properties": {"barrier for holes": {"bar": "missed, with an error in a change of 0.63 eV, where 0.5 was allowed and predicting no change gives 1.03", "least_change_taken_as_resolved": "0.65 eV"}}, "failed": {"barrier for electrons": "an error in a change of 1.63 eV, against a bar of 0.50 and 1.60 for predicting no change"}}, "known_limit": "Against 12 measured cases on GaN and SiC, ten of this method's conduction edges were within about 0.8 eV, as often high as low. MgO's was about 3 eV too low, and that of an oxide of Al and Ti 1.5 eV too high. So a change in the barrier for electrons between insulators was no better than predicting none.", "caveats": ["By our own rule, a cell is partly crystallised if its cations' strongest Bragg peak is over half a perfect crystal's. Glassy ones have 0.15 to 0.4 of it, and some lie between.", "The hybrid's gaps of these glasses can miss those of real films by about 2 eV either way. Silica's is 9.9 eV against a measured 8.9 (Afanas'ev and Stesmans, 2000), and MgO's barriers on GaN are 2.3 eV for holes and 0.1 for electrons, against a measured 1.2 and 2.8 (Supardan and colleagues, 2019)."], "quench_ps": 13.8, "partly_crystallised": false, "density_g_cm3": 4.64, "optical_permittivity_zz": 4.481, "gap_ev": {"r2scan": 3.46, "hse06": 4.481, "dielectric_dependent_pbe0": 5.005, "dielectric_dependent_pbe0_with_vibrations": 4.859}, "cations": {"Nb": {"anions_around": 5.375, "median_bond_angstrom": 1.93}, "Zr": {"anions_around": 6.812, "median_bond_angstrom": 2.147}}, "largest_force_left_ev_angstrom": 0.121, "structure_from_learned_potential": {"lattice_angstrom": [[11.526, 0.0, 0.0], [0.0, 11.526, 0.0], [0.0, 0.0, 11.526]], "sites_fractional": [["O", 0.4488, 0.2553, 0.0617], ["O", 0.6397, 0.8111, 0.7458], ["Zr", 0.7983, 0.8662, 0.8244], ["O", 0.5094, 0.9082, 0.361], ["Nb", 0.3325, 0.352, 0.0874], ["O", 0.8606, 0.7005, 0.0868], ["O", 0.0513, 0.303, 0.4386], ["O", 0.2168, 0.2846, 0.1911], ["O", 0.8369, 0.4454, 0.0369], ["O", 0.6992, 0.2467, 0.0705], ["O", 0.8678, 0.9695, 0.4625], ["O", 0.9392, 0.8988, 0.9311], ["Zr", 0.9211, 0.5442, 0.1468], ["O", 0.3685, 0.4959, 0.9919], ["O", 0.2383, 0.7331, 0.5715], ["Zr", 0.9397, 0.3435, 0.7236], ["Nb", 0.9827, 0.9148, 0.5739], ["O", 0.3113, 0.6354, 0.3671], ["Zr", 0.0581, 0.267, 0.2486], ["O", 0.563, 0.12, 0.7411], ["Zr", 0.5964, 0.4744, 0.6225], ["O", 0.1251, 0.9806, 0.1051], ["Nb", 0.0892, 0.9593, 0.9467], ["Nb", 0.5813, 0.8091, 0.6004], ["O", 0.8453, 0.6348, 0.5066], ["Zr", 0.6861, 0.9592, 0.3853], ["O", 0.0208, 0.1059, 0.3222], ["O", 0.9081, 0.9225, 0.1936], ["O", 0.9872, 0.4303, 0.2632], ["O", 0.4746, 0.5109, 0.7415], ["O", 0.6475, 0.3084, 0.6211], ["O", 0.0696, 0.659, 0.6976], ["O", 0.6959, 0.8705, 0.9863], ["Nb", 0.583, 0.1581, 0.1501], ["O", 0.026, 0.0806, 0.5707], ["O", 0.0719, 0.5247, 0.0552], ["Zr", 0.2878, 0.8636, 0.7291], ["Nb", 0.461, 0.5789, 0.8924], ["O", 0.8207, 0.6845, 0.8366], ["O", 0.7092, 0.7954, 0.2563], ["O", 0.5044, 0.7219, 0.9536], ["Nb", 0.4131, 0.5054, 0.3559], ["Nb", 0.3955, 0.9495, 0.2579], ["O", 0.4179, 0.9134, 0.8533], ["Nb", 0.8428, 0.2549, 0.9935], ["O", 0.5852, 0.2672, 0.2706], ["O", 0.1898, 0.5084, 0.824], ["Nb", 0.6983, 0.6413, 0.3983], ["O", 0.9511, 0.4607, 0.5963], ["O", 0.1093, 0.0911, 0.8571], ["O", 0.1921, 0.8578, 0.8867], ["O", 0.896, 0.8123, 0.6684], ["Zr", 0.4728, 0.0684, 0.6089], ["Zr", 0.7705, 0.5207, 0.8838], ["O", 0.7951, 0.0054, 0.7251], ["O", 0.8582, 0.216, 0.633], ["O", 0.4958, 0.4228, 0.4714], ["O", 0.8201, 0.5811, 0.2931], ["O", 0.8128, 0.1234, 0.9117], ["Zr", 0.0739, 0.9366, 0.2653], ["O", 0.2471, 0.9411, 0.3215], ["O", 0.2633, 0.2013, 0.5554], ["O", 0.0726, 0.5801, 0.4315], ["Zr", 0.727, 0.1652, 0.7476], ["Nb", 0.2196, 0.6069, 0.6893], ["O", 0.43, 0.8706, 0.6132], ["O", 0.0647, 0.8479, 0.4539], ["O", 0.102, 0.2874, 0.6831], ["O", 0.4027, 0.448, 0.2092], ["O", 0.5801, 0.6473, 0.5547], ["Zr", 0.9005, 0.1561, 0.4617], ["O", 0.952, 0.231, 0.1151], ["Nb", 0.7908, 0.8378, 0.1269], ["Nb", 0.194, 0.3384, 0.5186], ["O", 0.8303, 0.3088, 0.4019], ["Nb", 0.0958, 0.4322, 0.9265], ["O", 0.4276, 0.097, 0.2222], ["Nb", 0.5088, 0.8941, 0.9775], ["O", 0.6682, 0.0336, 0.2183], ["O", 0.1217, 0.9255, 0.6773], ["O", 0.3326, 0.6895, 0.7812], ["Zr", 0.1568, 0.1147, 0.6867], ["O", 0.6065, 0.5168, 0.9323], ["O", 0.2467, 0.4744, 0.602], ["Zr", 0.8984, 0.6251, 0.6759], ["O", 0.4153, 0.8715, 0.1135], ["O", 0.7272, 0.1262, 0.4286], ["O", 0.2148, 0.3296, 0.9697], ["O", 0.6162, 0.9702, 0.5539], ["O", 0.5051, 0.1722, 0.4843], ["O", 0.781, 0.329, 0.8373], ["O", 0.3136, 0.0407, 0.6981], ["Nb", 0.164, 0.702, 0.4087], ["O", 0.7078, 0.4773, 0.4584], ["O", 0.1078, 0.7577, 0.2647], ["Zr", 0.902, 0.4702, 0.4261], ["O", 0.951, 0.4997, 0.8205], ["O", 0.2784, 0.3947, 0.3956], ["O", 0.7438, 0.5211, 0.7073], ["O", 0.6981, 0.7969, 0.4688], ["O", 0.5549, 0.6019, 0.329], ["O", 0.9938, 0.302, 0.898], ["Zr", 0.6371, 0.283, 0.4375], ["O", 0.5475, 0.0473, 0.0161]]}, "structure_after_r2scan": {"lattice_angstrom": [[10.978, 0.183, 0.075], [0.183, 11.565, -0.569], [0.075, -0.569, 11.583]], "sites_fractional": [["O", 0.4542, 0.2397, 0.0576], ["O", 0.6399, 0.851, 0.7429], ["Zr", 0.8031, 0.8939, 0.8172], ["O", 0.5032, 0.9358, 0.3506], ["Nb", 0.3296, 0.3458, 0.0715], ["O", 0.8328, 0.6689, 0.0686], ["O", 0.0632, 0.2914, 0.4252], ["O", 0.2037, 0.2925, 0.1611], ["O", 0.7951, 0.4452, 0.0224], ["O", 0.7041, 0.2374, 0.0814], ["O", 0.894, 0.9594, 0.4304], ["O", 0.9155, 0.9136, 0.9638], ["Zr", 0.9093, 0.5067, 0.1389], ["O", 0.3962, 0.4781, 0.9781], ["O", 0.2578, 0.7037, 0.5543], ["Zr", 0.9029, 0.3629, 0.7304], ["Nb", 0.9851, 0.9133, 0.5901], ["O", 0.3233, 0.5814, 0.3711], ["Zr", 0.0506, 0.2134, 0.1972], ["O", 0.5457, 0.1409, 0.7296], ["Zr", 0.5969, 0.4827, 0.6436], ["O", 0.1479, 0.0647, 0.1117], ["Nb", 0.0641, 0.0085, 0.983], ["Nb", 0.569, 0.8221, 0.6027], ["O", 0.8592, 0.6393, 0.5164], ["Zr", 0.6833, 0.9735, 0.3945], ["O", 0.0084, 0.0921, 0.305], ["O", 0.978, 0.8704, 0.1663], ["O", 0.953, 0.3726, 0.2273], ["O", 0.4196, 0.5221, 0.7104], ["O", 0.6636, 0.315, 0.6209], ["O", 0.0893, 0.6463, 0.7014], ["O", 0.6938, 0.861, 0.9811], ["Nb", 0.5762, 0.1755, 0.1675], ["O", 0.0612, 0.0633, 0.5537], ["O", 0.0678, 0.498, 0.0452], ["Zr", 0.2812, 0.8959, 0.7765], ["Nb", 0.4219, 0.5849, 0.8788], ["O", 0.8144, 0.7099, 0.8347], ["O", 0.7378, 0.8755, 0.2275], ["O", 0.4863, 0.7167, 0.9702], ["Nb", 0.4509, 0.4649, 0.3414], ["Nb", 0.3767, 0.984, 0.2629], ["O", 0.434, 0.9354, 0.882], ["Nb", 0.8216, 0.2318, 0.9581], ["O", 0.5606, 0.3231, 0.2853], ["O", 0.2262, 0.5371, 0.8423], ["Nb", 0.7135, 0.6274, 0.4206], ["O", 0.9571, 0.4516, 0.5912], ["O", 0.0689, 0.0956, 0.8572], ["O", 0.1789, 0.8973, 0.9224], ["O", 0.9133, 0.8053, 0.6852], ["Zr", 0.4366, 0.0836, 0.6118], ["Zr", 0.7642, 0.5664, 0.9023], ["O", 0.8388, 0.9967, 0.6742], ["O", 0.9086, 0.2086, 0.641], ["O", 0.503, 0.4217, 0.4939], ["O", 0.8276, 0.5723, 0.2983], ["O", 0.7786, 0.0898, 0.871], ["Zr", 0.0591, 0.9117, 0.3187], ["O", 0.2286, 0.9758, 0.3418], ["O", 0.2677, 0.1986, 0.5777], ["O", 0.0668, 0.5488, 0.3853], ["Zr", 0.722, 0.1526, 0.6947], ["Nb", 0.2506, 0.6081, 0.6736], ["O", 0.4096, 0.887, 0.6274], ["O", 0.058, 0.8092, 0.4663], ["O", 0.099, 0.3245, 0.7363], ["O", 0.391, 0.4509, 0.1877], ["O", 0.5949, 0.6532, 0.5818], ["Zr", 0.9215, 0.1496, 0.4615], ["O", 0.9423, 0.1574, 0.0596], ["Nb", 0.8268, 0.8326, 0.0963], ["Nb", 0.2178, 0.3226, 0.4924], ["O", 0.829, 0.2859, 0.4023], ["Nb", 0.1127, 0.4338, 0.8939], ["O", 0.4099, 0.1321, 0.2428], ["Nb", 0.5115, 0.8821, 0.0015], ["O", 0.6621, 0.1172, 0.2972], ["O", 0.1198, 0.9168, 0.6878], ["O", 0.3337, 0.7211, 0.7858], ["Zr", 0.1327, 0.1476, 0.7044], ["O", 0.5913, 0.5374, 0.8443], ["O", 0.2268, 0.4649, 0.5787], ["Zr", 0.9119, 0.6255, 0.6829], ["O", 0.3893, 0.8873, 0.1216], ["O", 0.7407, 0.1216, 0.5036], ["O", 0.2271, 0.3226, 0.9335], ["O", 0.6009, 0.9756, 0.5595], ["O", 0.4986, 0.1695, 0.4863], ["O", 0.7534, 0.295, 0.8187], ["O", 0.2929, 0.0689, 0.7391], ["Nb", 0.175, 0.6657, 0.3994], ["O", 0.7227, 0.4735, 0.477], ["O", 0.1601, 0.7511, 0.2752], ["Zr", 0.9146, 0.4439, 0.4219], ["O", 0.9528, 0.5165, 0.8357], ["O", 0.3167, 0.3404, 0.3746], ["O", 0.7708, 0.5082, 0.7207], ["O", 0.6757, 0.7952, 0.4524], ["O", 0.5713, 0.5793, 0.335], ["O", 0.9607, 0.311, 0.9042], ["Zr", 0.6334, 0.27, 0.4422], ["O", 0.569, 0.028, 0.0878]]}, "run_times": ["r²SCAN and HSE06 on the channel's crystal in our DFT code (4 atoms): 11 s on 16 vCPUs (Intel Xeon).", "melt and quench of the insulator on the channel with PET-MAD, 10 runs (281 atoms): 686 to 1,755 s each on 16 vCPUs (AMD EPYC, Intel Xeon).", "r²SCAN relaxation of the stack in our DFT code, 10 runs (371 atoms): 655 to 1,370 s each on 16 vCPUs (Intel Xeon).", "melt, quench and vibrations of the glass with PET-MAD, on its energy's gradient, 6 runs (104 atoms): 2,337 to 2,603 s each on 4 vCPUs (Intel Xeon).", "r²SCAN relaxation of the glass in our DFT code, 6 runs (104 atoms): 203 to 690 s each on 16 vCPUs (AMD EPYC, Intel Xeon).", "levels of the glass in our DFT code, once with HSE06 and twice with dielectric-dependent PBE0, 6 runs (104 atoms): 228 to 450 s each on 16 vCPUs (AMD EPYC, Intel Xeon)."]}